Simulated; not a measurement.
{"formula": "MnGaAlO4", "space_group": "Cmcm", "property": "electric field gradients and quadrupole couplings", "method": {"name": "r²SCAN+U (U = 1.7 eV on Mn)", "program": "dft", "known_error": "In our tests on 74 crystals, none a known magnet or with a U, 83 quadrupole couplings lay typically 10% from the measured ones, but small ones can be far off, and in four salts with nearly degenerate d orbitals Fe's Mössbauer splittings were mostly 1.6 to 3 times too large."}, "notes": ["The gradients are for atoms at rest. Vzz is the tensor's principal value of largest size. A coupling is the size of eQVzz/h, for the isotope's tabulated quadrupole moment Q (Stone, IAEA, INDC(NDS)-0833, 2021). A site's number counts its element's sites in the structure's order.", "The gradients are those of the magnetic state, whose order, uneven filling of the orbitals or slight distortion can give a site a gradient or an asymmetry that the structure's symmetry forbids. Where it makes a site's atoms differ, the largest is given. An NQR line leaves out the hyperfine field of that order, which would split it.", "The remaining notes are on the crystal's structure and ground state.", "In our tests on oxides of divalent Mn or Ni, the gap in r²SCAN with a U was mostly too narrow, by up to 1.8 eV.", "r²SCAN+U can choose the wrong magnetic order, or give one to a crystal that really has none."], "caution": "Some of these results are doubtful; see the notes after them.", "values": {"sites": {"Mn": {"Vzz_1e21_V_per_m2": 2.44, "asymmetry": 0.01, "isotope": "55Mn", "quadrupole_coupling_size_MHz": 19.5, "highest_NQR_line_MHz": 5.83}, "Ga": {"Vzz_1e21_V_per_m2": 7.6, "asymmetry": 0.66, "isotope": "69Ga", "quadrupole_coupling_size_MHz": 31.4, "highest_NQR_line_MHz": 16.8}, "Al": {"Vzz_1e21_V_per_m2": 1.9, "asymmetry": 0.54, "Vzz_axis": "along a", "isotope": "27Al", "quadrupole_coupling_size_MHz": 6.73, "highest_NQR_line_MHz": 1.92}, "O1": {"Vzz_1e21_V_per_m2": 7.38, "asymmetry": 0.97, "isotope": "17O", "quadrupole_coupling_size_MHz": 4.57, "highest_NQR_line_MHz": 1.21}, "O2": {"Vzz_1e21_V_per_m2": -4.39, "asymmetry": 0.92, "isotope": "17O", "quadrupole_coupling_size_MHz": 2.72, "highest_NQR_line_MHz": 0.729}}}, "structure": {"cell": {"a": 5.855, "b": 8.893, "c": 6.055}, "sites": [["Mn", "4a", 0, 0, 0], ["Ga", "4c", 0, 0.3493, 0.25], ["Al", "4c", 0, 0.6462, 0.25], ["O", "8f", 0, 0.2448, 0.5089], ["O", "8g", 0.2229, 0.506, 0.25]], "relaxed_in": "r²SCAN+U (U = 1.7 eV on Mn)", "starting_structure": "a calculated one from the Alexandria database"}, "ground_state": {"method": "r²SCAN+U", "program": "dft", "energy_above_hull_meV_per_atom": 106, "magnetic_order": "antiferromagnetic"}, "notes_on_the_results": {"notes": ["By Löwdin's projections, Al's p orbital along the axis of Vzz holds 0.41 electrons, and the two across it 0.41 each on average. These counts move charge from anions to cations, so they compare only between sites with like neighbours, and to about 0.03 electron. In our tests an imbalance of under 0.2 electron followed the gradient poorly.", "Where the asymmetry is near 1, Vzz's sign and axis say little."]}, "run_times": {"this_property": ["r²SCAN+U single point with electric field gradients (14 atoms, 240 k-points, spin-polarised): 24 s on 16 vCPUs (AMD EPYC).", "r²SCAN+U single point (14 atoms, 240 k-points, spin-polarised): 21 s on 16 vCPUs (AMD EPYC).", "Together these used 12 vCPU-minutes."]}}